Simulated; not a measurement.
{"formula": "Ba3ZnOs2O9", "space_group": "P6_3/mmc", "property": "Bader charges", "method": {"name": "r²SCAN, with Bader's analysis of the density", "program": "our DFT code", "known_error": "In our tests on over 100 crystals, our DFT code's and VASP's mean charges of an element differed by 0.01 e in the median, and by about 0.3 e at most, in perchlorates, where our DFT code's match a calculation with all the electrons."}, "notes": ["A Bader charge is not an oxidation state: in a salt it's usually smaller, and in an alloy it also counts how the atoms share the space.", "Our own script averages the atoms' charges, and gives any maximum of the density on a bond between two like atoms of a non-metal or metalloid to those atoms.", "The values leave out spin–orbit coupling.", "The remaining notes are on the crystal's structure and ground state.", "With spin–orbit coupling a gap in r²SCAN is usually too narrow, so it needn't be nearer the real one than the gap without.", "The magnetic orders were compared without spin–orbit coupling, which is strong on Os, and can change which is lowest.", "r²SCAN can choose the wrong magnetic order, or give one to a crystal that really has none."], "caution": "The crystal's structure or ground state is in some doubt; see the notes after the results.", "values": {"mean_charges_e": {"Ba": 1.62, "Zn": 1.44, "Os": 2.18, "O": -1.18}, "mean_basin_volumes_Å3": {"Ba": 21.7, "Zn": 8.6, "Os": 10.4, "O": 12.3}}, "structure": {"cell": {"a": 5.797, "c": 14.104}, "sites": [["Ba", "2b", 0, 0, 0.25], ["Ba", "4f", "1/3", "2/3", 0.0875], ["Zn", "2a", 0, 0, 0], ["Os", "4f", "1/3", "2/3", 0.6598], ["O", "6h", 0.5089, 0.0178, 0.25], ["O", "12k", 0.1732, 0.3464, 0.5849]], "relaxed_in": "r²SCAN", "starting_structure": "a calculated one from the Open Quantum Materials Database"}, "ground_state": {"method": "r²SCAN", "program": "our DFT code", "energy_above_hull_meV_per_atom": 0, "magnetic_order": "antiferromagnetic"}, "notes_on_the_results": {"notes": ["The remaining notes are on the crystal's structure and ground state.", "The ground state's band edges weren't searched for again with spin–orbit coupling, so its gap with that may be too wide.", "Without a U, the gap in r²SCAN of a compound with moments on an open d shell can be several times too narrow."]}, "run_times": {"this_property": ["Our DFT code, r²SCAN single point with Bader charges (60 atoms, 72 k-points, spin-polarised): 4.8 min on 16 vCPUs (Intel Xeon)."]}}